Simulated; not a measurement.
{"formula": "Zr4PtGa3", "space_group": "Pmm2", "property": "plasma frequency and Fermi velocity", "method": {"name": "r²SCAN", "program": "The DFT code and BoltzTraP2 26.3.1", "known_error": "In our tests on 28 metals, its plasma frequencies missed the measured ones by 13% in the median and were mostly too high, most of all in the magnets Fe and FeSn, at 1.7 and 2.6 times the measured."}, "notes": ["BoltzTraP2 interpolated the bands from 245 irreducible k-points. The sums over the Fermi surface are at 300 K, without spin–orbit coupling. The plasma frequency is Drude's, unscreened. All electrons are taken to have one mean free path λ, which isn't calculated. Correlations that make electrons heavier are left out."], "values": {"plasma_frequency_eV": 3.03, "rms_fermi_velocity_1e5_m_per_s": 3.36, "resistivity_times_mean_free_path_1e-16_ohm_m2": 19.6, "lowest_plasma_frequency_eV": 1.82, "highest_plasma_frequency_eV": 3.85, "resistivity_times_mean_free_path_along_best_axis_1e-16_ohm_m2": 12.2, "resistivity_times_mean_free_path_along_worst_axis_1e-16_ohm_m2": 46.7}, "structure": {"cell": {"a": 3.86, "b": 3.887, "c": 10.307}, "sites": [["Zr", "1a", 0, 0, 0], ["Zr", "1b", 0, 0.5, 0.2881], ["Zr", "1c", 0.5, 0, 0.4959], ["Zr", "1d", 0.5, 0.5, 0.7794], ["Pt", "1a", 0, 0, 0.7342], ["Ga", "1b", 0, 0.5, 0.5592], ["Ga", "1c", 0.5, 0, 0.2217], ["Ga", "1d", 0.5, 0.5, 0.0628]], "relaxed_in": "r²SCAN", "starting_structure": "a calculated one from the Alexandria database"}, "ground_state": {"method": "r²SCAN", "program": "dft", "energy_above_hull_meV_per_atom": 47, "magnetic_order": "none"}, "notes_on_the_results": {"notes": ["The plasma frequency is 3.85 eV along b, 3.05 along a and 1.82 along c, with a root mean square of 3.03. On their own k-mesh, these sums have 0.60 states per eV and atom at the Fermi level.", "The resistivity times λ is 12.2 × 10⁻¹⁶ Ω m² along b, 20.3 along a and 46.7 along c, with a harmonic mean of 19.6."]}, "run_times": {"this_property": ["r²SCAN single point with band energies (8 atoms, 288 k-points, bands at 98 k-points): 28 s on 4 vCPUs (AMD EPYC).", "r²SCAN single point with band energies, 2 runs (8 atoms, 288 k-points): 13 s (bands at 245 k-points) and 22 s (bands at 320 k-points) on 16 vCPUs (AMD EPYC).", "BoltzTraP2, band interpolation and Boltzmann transport, 2 runs (8 atoms, 7 bands): 3 s (98 irreducible k-points) and 3 s (245 irreducible k-points) on 4 vCPUs (AMD EPYC).", "Together these used 12 vCPU-minutes."]}}